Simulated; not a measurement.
{"formula": "SrFeRuAs2", "space_group": "I-4m2", "property": "magnetic ground state among collinear orders", "method": {"name": "r²SCAN", "program": "dft", "known_error": "On metals of V to Ni other than oxides and halides in our tests, it told rightly whether a magnet has a net moment or is an antiferromagnet in 82 of 96, made strong magnets' net moments 14% too large on average, and gave moments to 13 of 22 that have no magnetic order. Its competing phases and elements may have used any of our builds. Put on one zero, their energies agreed within 0.13 meV per atom in nine of ten, but about one magnetic run in fifty ended in another state."}, "notes": ["The moments are spins alone, and a site's is that within a sphere whose radius is about 0.4 of its atom's shortest bond.", "r²SCAN puts the magnetic metals Cr, Fe and Co too low in energy beside many of their compounds, so one that has been made can seem unstable, most of all where that element is among its competing phases.", "Plain r²SCAN's moments in the antiferromagnetic metals that we tested were about right where the measured ones are large, but 1 to 2 μB too high where those are about 2 μB or less. Plain r²SCAN also gives moments, small or large, to many metals that have no magnetic order."], "caution": "Some of these results are doubtful; see the notes after them.", "structure": {"cell": {"a": 3.999, "c": 12.346}, "sites": [["Sr", "2a", 0, 0, 0], ["Fe", "2c", 0, 0.5, 0.25], ["Ru", "2d", 0, 0.5, 0.75], ["As", "4e", 0, 0, 0.3612]], "relaxed_in": "r²SCAN", "starting_structure": "a calculated one from the Open Quantum Materials Database"}, "values": {"magnetic_order": "antiferromagnetic", "kind_of_order_is_decided_in_this_method": true, "net_moment_μB_per_formula_unit": 0.0, "site_moments_μB": {"Fe": [2.75, -2.75], "Ru": [0.06, -0.06]}, "list_of_orders": [{"order": "the ground state's order (spins opposed in all of the Fe–Fe pairs at 4.00 Å and half at 6.79 Å)", "energy_meV_per_magnetic_atom": -300}, {"order": "spins opposed in half of the Fe–Fe pairs at 4.00 Å and half at 6.79 Å", "energy_meV_per_magnetic_atom": -167}, {"order": "parallel spins", "energy_meV_per_magnetic_atom": 0}, {"order": "spins opposed in none of the Fe–Fe pairs at 4.00 Å and all at 6.79 Å", "energy_meV_per_magnetic_atom": 11.7}]}, "ground_state": {"method": "r²SCAN", "program": "dft", "energy_above_hull_meV_per_atom": 59}, "notes_on_the_results": {"notes": ["By their coarse meshes of k-points, the list's energies can be several meV off.", "Spins are opposed in all of the Fe–Fe pairs at 4.00 Å and in none at 5.66 Å. The spins form alternating (110) layers, 2.8 Å apart.", "This is the lowest state found from 13 collinear starts. The list's distances and energies, per Fe, are from rougher runs with fewer k-points, on one structure close to the final one. With the two compared states relaxed and with the full k-points, this state lies 260 meV per Fe below parallel spins."]}}